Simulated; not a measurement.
{"formula": "ScZr6Zn", "space_group": "Amm2", "property": "plasma frequency and Fermi velocity", "method": {"name": "r²SCAN", "program": "The DFT code and BoltzTraP2 26.3.1", "known_error": "In our tests on 28 metals, its plasma frequencies missed the measured ones by 13% in the median and were mostly too high, most of all in the magnets Fe and FeSn, at 1.7 and 2.6 times the measured."}, "notes": ["BoltzTraP2 interpolated the bands from 539 irreducible k-points. The sums over the Fermi surface are at 300 K, without spin–orbit coupling. The plasma frequency is Drude's, unscreened. All electrons are taken to have one mean free path λ, which isn't calculated. Correlations that make electrons heavier are left out."], "structure": {"cell": {"a": 4.834, "b": 7.408, "c": 9.982}, "sites": [["Sc", "2a", 0, 0, 0], ["Zr", "2a", 0, 0, 0.4207], ["Zr", "2b", 0.5, 0, 0.2223], ["Zr", "4d", 0, 0.2012, 0.7107], ["Zr", "4e", 0.5, 0.2114, 0.5005], ["Zn", "2b", 0.5, 0, 0.7876]], "relaxed_in": "r²SCAN", "starting_structure": "a calculated one from the Alexandria database"}, "values": {"plasma_frequency_eV": 2.01, "rms_fermi_velocity_1e5_m_per_s": 1.59, "resistivity_times_mean_free_path_1e-16_ohm_m2": 21.0, "lowest_plasma_frequency_eV": 1.84, "highest_plasma_frequency_eV": 2.14, "resistivity_times_mean_free_path_along_best_axis_1e-16_ohm_m2": 18.2, "resistivity_times_mean_free_path_along_worst_axis_1e-16_ohm_m2": 24.4}, "ground_state": {"method": "r²SCAN", "program": "dft", "energy_above_hull_meV_per_atom": 121, "magnetic_order": "none"}, "notes_on_the_results": {"notes": ["The plasma frequency is 2.14 eV along b, 2.04 along c and 1.84 along a, with a root mean square of 2.01. On their own k-mesh, these sums have 1.36 states per eV and atom at the Fermi level.", "The resistivity times λ is 18.2 × 10⁻¹⁶ Ω m² along b, 21.2 along c and 24.4 along a, with a harmonic mean of 21.0."]}, "run_times": {"this_property": ["r²SCAN single point with band energies (8 atoms, 240 k-points, bands at 80 k-points): 35 s on 4 vCPUs (Intel Xeon).", "r²SCAN single point with band energies, 4 runs (8 atoms, 240 k-points): from 24 s to 46 s (both of those: bands at 320 k-points) on 16 vCPUs (Intel Xeon), summing to 2.4 min.", "BoltzTraP2, band interpolation and Boltzmann transport, 3 runs (8 atoms, 8 bands): from 3 s (80 irreducible k-points) to 4 s (539 irreducible k-points) on 4 vCPUs (AMD EPYC), summing to 11 s.", "Together these used 41 vCPU-minutes."]}}